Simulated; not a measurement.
{"formula": "ZrCoGe", "space_group": "Pnma", "property": "orbital make-up of the electronic states", "method": {"name": "r²SCAN, with Löwdin's projections of the states", "program": "our DFT code", "known_error": "In our tests on 61 crystals, our DFT code and VASP agreed within 0.05 eV on a centre and 1 point on a share nine times in ten, but another choice of orbitals often changes a share by 10 to 60% of itself, and typically moves a centre by 0.1 eV, or by 0.3 for an early metal's d and 0.7 for a metal's p."}, "notes": ["Our DFT code projects the states on free atoms' orbitals, made orthogonal by Löwdin's method, and our own script averages over energy, so counts and shares are approximate.", "A shell's centre is the mean energy of the middle 80% of its filled states, over all its element's atoms, and its marks are the means around their 10% and 90% points. Its count includes its share of the bonds, so a formally empty shell has one too.", "Energies are from the Fermi level, and states are counted down to −12 eV, or −17 for Zr 4d, Ge 4s and Ge 4p. A shell may have gaps between its marks, so its centre is a mean and needn't be a level. Weight in a distant band can pull a mark far out, and the centre too.", "Densities of states are of both spins, and are converged to about 5%, except beside narrow peaks and in dips. Those at the Fermi level are averaged over about 0.1 eV, so beside a steep edge they take in its tail.", "The rest of the states lies in shells that aren't named, such as most elements' outer s, or in no orbital, as between the atoms. Most metals' empty p shells aren't projected on, so their neighbours' counts and shares take in part of that weight.", "The remaining notes are on the crystal's structure and ground state.", "r²SCAN can give a metal moments that are too large, or that the real one lacks, and can choose the wrong order."], "caution": "The crystal's structure or ground state is in some doubt; see the notes after the results.", "values": {"filled_shells": {"Zr 4d": {"electrons_per_atom": 3.1, "centre_eV": -2.52, "lower_mark_eV": -6.6, "upper_mark_eV": -0.6}, "Co 3d": {"electrons_per_atom": 7.9, "centre_eV": -2.25, "lower_mark_eV": -3.9, "upper_mark_eV": -0.9}, "Ge 4s": {"electrons_per_atom": 1.3, "centre_eV": -9.62, "lower_mark_eV": -10.6, "upper_mark_eV": -6.6}, "Ge 4p": {"electrons_per_atom": 3.2, "centre_eV": -3.58, "lower_mark_eV": -5.5, "upper_mark_eV": -1.3}}, "states_at_the_fermi_level_per_eV_per_atom": 0.64, "mean_states_per_eV_per_atom_in_ranges_from_the_fermi_level": {"−1.5 to 0 eV": 0.84, "−0.3 to 0 eV": 0.37, "0 to 0.3 eV": 0.72, "0 to 1.5 eV": 0.59}, "shares_at_the_fermi_level_percent": {"Co 3d": 45, "Zr 4d": 40, "Ge 4p": 10, "Ge 4s": 1, "the rest": 4}, "states_at_the_fermi_level_per_eV_per_atom_of_its_element": {"Zr 4d": 0.76, "Co 3d": 0.86, "Ge 4s": 0.012, "Ge 4p": 0.19}}, "structure": {"cell": {"a": 6.541, "b": 4.031, "c": 7.104}, "sites": [["Zr", "4c", 0.0017, 0.25, 0.2062], ["Co", "4c", 0.3511, 0.25, 0.9308], ["Ge", "4c", 0.2229, 0.25, 0.6004]], "relaxed_in": "r²SCAN", "starting_structure": "a calculated one from the Materials Project"}, "ground_state": {"method": "r²SCAN", "program": "our DFT code", "energy_above_hull_meV_per_atom": 0, "magnetic_order": "antiferromagnetic"}, "notes_on_the_results": {"notes": ["Within 1.5 eV of the Fermi level the density of states, per eV and atom and averaged over about 0.1 eV, is highest (1.77) at −1.40 eV. It stays above half of that from −2.73 to −0.93 eV. Within 1.5 eV of the Fermi level it is lowest (0.28) at −0.20 eV.", "The remaining notes are on the crystal's structure and ground state.", "Learned potentials relaxed some other structures of this formula and put them higher, and DFT didn't calculate them, so one may still be lower."]}, "run_times": {"this_property": ["Our DFT code, r²SCAN single point with density of states (12 atoms, 270 k-points, 1,600-point k-mesh for the density of states, spin-polarised): 1.8 min on 16 vCPUs (AMD EPYC)."]}}